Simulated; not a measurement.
{"formula": "CaNiSi2", "space_group": "Cmcm", "property": "phonon-limited electrical resistivity", "method": {"name": "Harmonic phonons and their coupling to the electrons by linear response in r²SCAN, without spin–orbit coupling, and then the Boltzmann equation, whose result our own script scales to the converged plasma energy", "program": "dft", "known_error": "In our tests it gave 0.35 to 1.6 times the measured resistivities of 37 compounds, and typically 0.85 times."}, "notes": ["The mesh of phonons stands for a supercell 12 Å wide. The electrons' smearing of 0.4 eV, with which the phonons were calculated, can hide a weak charge-density wave. For the sums over the Fermi surface, the phonons and their coupling were interpolated onto a much denser mesh.", "The resistivity that is given without an axis is the inverse of the conductivity's mean over directions, the mean free path is a mean too, and the plasma energy a root mean square.", "In our tests on 20 superconductors, λ in r²SCAN was typically 1.5 times the value inferred from experiment."], "caution": "Some of these results are doubtful; see the notes after them.", "values": {"resistivity_300K_microohm_cm": 19, "resistivity_by_axis_300K_microohm_cm": {"a": 18, "b": 32, "c": 14}, "resistivity_rise_300K_percent_per_K": 0.38, "resistivity_77K_microohm_cm": 2.5, "resistivity_of_8nm_wire_along_best_of_three_axes_300K_microohm_cm": 26, "current_weighted_mean_free_path_300K_nm": 7.4, "drude_lifetime_300K_fs": 10, "electronic_thermal_conductivity_by_wiedemann_franz_300K_W_per_m_K": 39, "plasma_energy_eV": 5.0, "plasma_energy_by_axis_eV": {"a": 5.2, "b": 4.1, "c": 5.7}, "root_mean_square_fermi_speed_1e6_m_per_s": 0.65, "states_of_both_spins_at_fermi_level_per_eV_per_atom": 0.38, "electron_phonon_coupling_lambda": 0.42, "transport_electron_phonon_coupling": 0.44, "phonon_energy_below_which_half_of_the_transport_coupling_lies_meV": 19, "phonon_energy_below_which_half_of_the_resistivity_at_77K_lies_meV": 14}, "structure": {"cell": {"a": 4.083, "b": 16.766, "c": 3.896}, "sites": [["Ca", "4c", 0, 0.1078, 0.25], ["Ni", "4c", 0, 0.3224, 0.25], ["Si", "4c", 0, 0.4591, 0.25], ["Si", "4c", 0, 0.7507, 0.25]], "relaxed_in": "r²SCAN", "starting_structure": "a calculated one from the Materials Cloud three-dimensional crystals database, as copied in the data set Massive Atomic Diversity"}, "ground_state": {"method": "r²SCAN", "program": "dft", "energy_above_hull_meV_per_atom": 0, "magnetic_order": "none"}, "notes_on_the_results": {"notes": ["In μΩ cm, the resistivity is 1207 times the transport coupling, λ_tr, over the square of the plasma energy in eV, times 0.93 for how fully 300 K excites the phonons, and times 0.97 for the rest: the current favours the states that scatter least, and the bands change within kT of the Fermi level. The rise with temperature and the value at 77 K are by Ziman's formula, which at 77 K lay 10 to 80% above the full Boltzmann equation in our tests.", "The wire is a square one along c, the best of three directions at right angles, whose walls scatter every electron diffusely. Wires in other directions may differ: in our two tests on cubic metals, they gave up to 7% more in NiAl, and about twice as much in ReO₃.", "The mean free path isn't scaled to the converged plasma energy, and its convergence with the mesh for the Fermi surface wasn't checked. With an eighth of the points on the mesh for the Fermi surface, the resistivity comes out within 1%, and the wire's differs by under 1%. The full mesh's density of states is within 3% of the converged one. The phonons' own mesh wasn't refined. The phonons were calculated directly at none of the wavevectors that would double the primitive cell, so an instability there could be missed."]}, "run_times": {"this_property": ["r²SCAN single point, 2 runs (8 atoms): 8 s (64 k-points) and 26 s (630 k-points) on 4 vCPUs (Intel Xeon).", "r²SCAN relaxation (8 atoms, 270 k-points, 3 steps): 9 s on 4 vCPUs (AMD EPYC 9R45).", "r²SCAN DFPT electron–phonon coupling with its ground state, Boltzmann resistivity and Eliashberg equations (8 atoms, 405 k-points, 15-point q-mesh, 7,680-point fine k- and q-mesh): 22 min on 60 vCPUs (Intel Xeon).", "Together these used 22 vCPU-hours."]}}